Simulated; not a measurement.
{"material": "amorphous Si₇₀Al₂₀Ca₁₀ oxynitride with 42% N", "family": "silicate glasses and oxynitrides", "design": {"base": "Si", "second": "Ca", "second_percent": 10, "third": "Al", "third_percent": 20, "fourth": null, "fourth_percent": 0, "nitrogen": 42}, "nominal_atomic_percent": {"Al": 8.04, "Ca": 4.02, "N": 25.12, "O": 34.68, "Si": 28.14}, "method": "One cell of this glass, which learned potentials quenched from the melt and DFT then relaxed. One cell's values scatter about the glass's. Springs kept the hot anions from pairing. So fast a quench leaves more disorder than a real glass has, and the composition may really crystallise or unmix. VASP then calculated the cells in r²SCAN+rVV10 at one k-point, without spin. A cell counts as relaxed if no force is over 0.15 eV/Å. A learned potential proposes how the ions follow a strain or a field, and directions in which it slides are pinned. That can leave one cell's modulus a fifth too high. The moduli are Voigt's averages, an upper bound. Neighbours are counted within 1.32 times the cation's usual distance to its three nearest anions, and their means are over the cations. The mean bond length averages each kind of bond's median. The formation energy is from the elements' crystals and molecules, whose runs had their own cutoff and k-meshes, with no correction. The electrons' responses are plain r²SCAN's. The spectrum is of independent electrons on a finer mesh, with the empty bands raised by HSE06's shift. Tauc's line is fitted where α is 30,000 to 200,000 per cm, and no gap is given where it ends well below the cells' lowest transitions. The index is at 633 nm, from ε∞ in a finite field, with that spectrum's dispersion.", "check_against_measurements": {"summary": "Against measurements on dense films and bulk glasses of oxides and oxynitrides, this method's mean error, and its root-mean-square error in a change, were: density 1% low and 5% (45 cases); Young's modulus 18% low and 21% (29 cases); index 1% high and 3% (34 cases); dielectric constant κ 3% low and 37% (76 cases); Tauc gap 13% low and 23% (31 cases, and 1 with no value). Over amorphous materials of all sorts, they were 1% high and 2% for 50 bond lengths, and 1% high and 13% for 53 coordination numbers. No formation energy or thermal conductivity was compared.", "properties": {"density": {"bar": "met", "least_change_taken_as_resolved": "12%"}, "Young's modulus": {"bar": "missed, with an error in a change of 21% (23% among films), against a bar of 11% and 64% for predicting no change", "least_change_taken_as_resolved": "26%"}, "refractive index": {"bar": "missed, with an error in a change of 4.1% among films, against a bar of 3.5% and 19% for predicting no change", "least_change_taken_as_resolved": "7%"}, "dielectric constant κ": {"bar": "missed, with an error in a change of 37% (45% among films), against a bar of 15% and 90% for predicting no change", "least_change_taken_as_resolved": "45%"}, "Tauc gap": {"bar": "missed, with an error in a change of 23%, against a bar of 9% and 39% for predicting no change", "least_change_taken_as_resolved": "26%"}, "mean bond length": {"bar": "missed, with an error in a change of 2.7% among films, against a bar of 2% and 22% for predicting no change", "least_change_taken_as_resolved": "4%"}, "mean coordination number": {"bar": "missed, with an error in a change of 13% (15% among films), against a bar of 10% and 69% for predicting no change", "least_change_taken_as_resolved": "17%"}}}, "atoms_in_the_cell": {"Al": 8, "Ca": 4, "N": 24, "O": 34, "Si": 27}, "density_g_per_cm3": 2.871, "youngs_modulus_gpa": 154.48, "mean_coordination": 4.308, "mean_bond_length_angstrom": 1.84, "formation_energy_ev_per_atom": -2.24, "static_dielectric_constant": 7.382, "refractive_index": 1.771, "tauc_gap_ev": 5.649, "bulk_modulus_gpa": 108.047, "shear_modulus_gpa": 61.218, "electronic_dielectric_constant": 3.073, "hse06_gap_between_levels_at_gamma_ev": 4.915, "failures": [], "structure_from_the_learned_potential": {"cubic_cell_side_angstrom": 10.535, "positions_angstrom": {"Al": [[9.725, 7.2, 0.742], [6.737, 5.076, 1.365], [2.359, 3.0, 2.875], [10.034, 2.744, 2.671], [3.579, 3.961, 6.099], [3.486, 9.681, 8.897], [2.431, 9.245, 5.783], [9.816, 1.279, 10.509]], "Ca": [[4.32, 0.119, 3.689], [5.002, 7.64, 6.848], [7.963, 5.133, 7.524], [7.161, 7.95, 3.671]], "N": [[2.197, 4.537, 1.8], [9.93, 8.195, 9.745], [6.522, 9.965, 2.858], [2.07, 3.276, 4.894], [2.229, 5.935, 4.026], [8.18, 1.566, 9.532], [9.231, 7.089, 7.181], [0.649, 7.195, 1.957], [4.632, 7.997, 9.242], [3.382, 7.286, 2.231], [0.002, 9.719, 3.454], [9.571, 7.043, 4.33], [0.591, 5.469, 6.191], [5.748, 2.086, 9.033], [5.007, 3.904, 4.985], [0.128, 1.794, 8.964], [2.363, 8.579, 10.368], [3.112, 0.941, 9.083], [8.115, 2.61, 7.137], [0.304, 10.427, 0.647], [1.067, 1.749, 2.661], [10.19, 4.336, 3.751], [8.791, 1.387, 3.024], [6.494, 1.221, 1.137]], "O": [[3.578, 8.393, 4.722], [3.712, 3.229, 7.638], [6.71, 9.148, 0.054], [3.929, 2.286, 3.0], [7.632, 5.188, 4.936], [7.988, 5.616, 2.508], [6.507, 0.388, 7.024], [4.489, 9.658, 1.164], [2.377, 0.307, 4.979], [7.378, 7.342, 8.938], [6.683, 8.579, 5.848], [1.235, 7.854, 6.085], [1.131, 9.936, 8.54], [8.486, 10.21, 5.205], [10.445, 1.383, 5.14], [5.22, 6.499, 4.32], [8.443, 9.533, 7.797], [7.099, 3.81, 0.229], [1.679, 1.625, 6.95], [3.389, 9.263, 7.207], [2.062, 6.905, 8.367], [6.267, 1.934, 3.793], [9.51, 5.552, 0.382], [3.35, 5.817, 10.315], [3.63, 3.244, 10.299], [9.882, 2.963, 0.84], [3.276, 5.736, 6.447], [5.957, 5.653, 6.773], [1.201, 4.366, 9.892], [8.846, 8.115, 2.007], [6.191, 6.57, 0.619], [9.395, 4.047, 8.924], [5.623, 4.257, 2.418], [2.384, 9.884, 2.318]], "Si": [[3.142, 7.195, 9.558], [1.485, 1.652, 5.372], [7.019, 1.622, 7.961], [4.052, 2.373, 8.956], [3.653, 6.966, 3.918], [10.143, 8.084, 3.015], [7.537, 9.774, 6.454], [1.88, 6.397, 6.855], [8.866, 5.442, 3.825], [7.152, 1.038, 2.756], [10.219, 6.968, 5.924], [6.082, 10.07, 1.216], [2.611, 4.418, 0.16], [9.538, 0.388, 4.223], [9.229, 2.493, 8.388], [1.082, 4.724, 4.712], [5.225, 3.159, 3.488], [1.968, 6.177, 2.333], [6.182, 7.698, 10.019], [3.137, 8.77, 1.408], [5.978, 5.248, 5.237], [6.822, 2.283, 10.384], [0.693, 9.248, 9.985], [0.928, 0.114, 2.235], [1.511, 1.032, 8.425], [8.819, 8.072, 8.44], [10.179, 4.26, 10.33]]}}, "structure_relaxed_by_dft": {"cubic_cell_side_angstrom": 10.523, "positions_angstrom": {"Al": [[9.705, 7.192, 0.744], [6.723, 5.078, 1.364], [2.361, 2.998, 2.873], [10.019, 2.747, 2.664], [3.567, 3.958, 6.107], [3.463, 9.667, 8.879], [2.428, 9.239, 5.768], [9.8, 1.278, 10.479]], "Ca": [[4.314, 0.112, 3.659], [4.984, 7.625, 6.826], [7.939, 5.136, 7.539], [7.149, 7.927, 3.675]], "N": [[2.196, 4.529, 1.803], [9.918, 8.184, 9.737], [6.525, 9.949, 2.855], [2.069, 3.277, 4.892], [2.214, 5.932, 4.016], [8.167, 1.575, 9.515], [9.214, 7.079, 7.172], [0.649, 7.2, 1.945], [4.627, 7.989, 9.228], [3.379, 7.278, 2.229], [0.005, 9.712, 3.457], [9.558, 7.034, 4.319], [0.587, 5.466, 6.186], [5.739, 2.092, 9.021], [4.996, 3.888, 4.992], [0.125, 1.784, 8.932], [2.359, 8.572, 10.355], [3.108, 0.938, 9.083], [8.095, 2.62, 7.116], [0.306, 10.431, 0.64], [1.065, 1.749, 2.677], [10.177, 4.329, 3.746], [8.789, 1.387, 3.024], [6.491, 1.222, 1.141]], "O": [[3.578, 8.382, 4.717], [3.69, 3.246, 7.654], [6.706, 9.147, 0.037], [3.927, 2.276, 2.998], [7.62, 5.187, 4.932], [7.976, 5.613, 2.501], [6.493, 0.389, 7.015], [4.492, 9.647, 1.173], [2.38, 0.304, 4.956], [7.374, 7.328, 8.928], [6.673, 8.561, 5.845], [1.23, 7.854, 6.079], [1.137, 9.916, 8.526], [8.472, 10.189, 5.197], [10.434, 1.37, 5.161], [5.213, 6.485, 4.328], [8.439, 9.526, 7.789], [7.095, 3.815, 0.23], [1.701, 1.61, 6.934], [3.385, 9.253, 7.192], [2.055, 6.896, 8.363], [6.267, 1.924, 3.806], [9.505, 5.546, 0.373], [3.345, 5.808, 10.307], [3.638, 3.229, 10.311], [9.877, 2.956, 0.831], [3.271, 5.741, 6.426], [5.947, 5.644, 6.78], [1.213, 4.346, 9.872], [8.831, 8.117, 2.004], [6.18, 6.57, 0.621], [9.398, 4.045, 8.893], [5.633, 4.248, 2.43], [2.381, 9.874, 2.313]], "Si": [[3.142, 7.186, 9.55], [1.491, 1.65, 5.357], [7.008, 1.631, 7.945], [4.047, 2.369, 8.957], [3.643, 6.951, 3.915], [10.134, 8.079, 3.01], [7.526, 9.761, 6.451], [1.871, 6.387, 6.855], [8.857, 5.434, 3.819], [7.152, 1.032, 2.761], [10.204, 6.966, 5.916], [6.088, 10.059, 1.215], [2.615, 4.405, 0.17], [9.528, 0.391, 4.227], [9.221, 2.49, 8.352], [1.077, 4.723, 4.707], [5.223, 3.148, 3.497], [1.963, 6.173, 2.323], [6.171, 7.693, 9.999], [3.137, 8.758, 1.404], [5.969, 5.232, 5.241], [6.81, 2.285, 10.375], [0.69, 9.238, 9.976], [0.927, 0.12, 2.232], [1.515, 1.029, 8.412], [8.816, 8.063, 8.432], [10.175, 4.253, 10.306]]}}, "run_times": ["melt and quench on the learned potential PET-MAD-S 1.6 (with VASP's single points, to correct its pressure), 6 runs (97 to 102 atoms): 2,537 to 7,152 s each on 4 vCPUs (AMD EPYC, Intel Xeon).", "r²SCAN+rVV10 relaxation in VASP, 6 runs (97 to 102 atoms): 349 to 483 s each on 16 vCPUs (AMD EPYC).", "r²SCAN response to a field in VASP, 4 runs (97 to 102 atoms): 695 to 1,703 s each on 16 vCPUs (AMD EPYC, Intel Xeon).", "r²SCAN+rVV10 force constants in VASP, 4 runs (97 to 102 atoms): 435 to 703 s each on 16 vCPUs (AMD EPYC, Intel Xeon).", "r²SCAN+rVV10 elastic constants in VASP, 6 runs (97 to 102 atoms): 595 to 1,030 s each on 16 vCPUs (AMD EPYC, Intel Xeon).", "HSE06 levels in VASP, 4 runs (97 to 102 atoms): 101 to 193 s each on 16 vCPUs (AMD EPYC, Intel Xeon).", "r²SCAN optical spectrum in VASP, 4 runs (97 to 102 atoms): 347 to 599 s each on 16 vCPUs (AMD EPYC, Intel Xeon)."]}